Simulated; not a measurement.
{"formula": "La6ZrO12", "space_group": "R-3", "property": "phonon spectrum", "method": {"name": "harmonic phonons by finite displacements in r²SCAN", "program": "Our DFT code for the forces and phonopy 4.13 for the interpolation, with our own scripts for the force constants and sums", "known_error": "In our tests of r²SCAN, 11 of 136 crystals with a measured structure had an imaginary mode, and in 7 crystals whose lowest mode was at 20i to 73i cm⁻¹, VASP's lay within 9 cm⁻¹ of it."}, "notes": ["The force constants are from frozen waves at 4 distinct wavevectors, on a superlattice that is at least 13 Å across.", "The electrons are smeared by 0.15 eV, which weakens any anomaly that comes from the Fermi surface.", "The zone's boundary is listed only where a wave doubles the cell.", "The k-points can move a metal's low modes far: in our tests a denser mesh raised one by half in one metal, and made a large imaginary one real in another.", "The spectrum is that of this magnetic state, and weak moments that the real metal lacks could hide an instability.", "The dispersion's lines are in the reciprocal axes of the conventional cell, and run from Γ up to the wave that doubles the primitive cell. A point with * is interpolated, which is least sure for the lowest branches, and can make a real mode imaginary.", "A negative frequency is an imaginary one.", "Wavevectors q are in the reciprocal axes of the conventional cell. After ≡ comes the shortest equivalent one.", "The remaining notes are on the crystal's structure and ground state.", "Without a U, r²SCAN can turn an insulating oxide or halide with moments into a metal.", "r²SCAN can give a metal moments that are too large, or that the real one lacks, and can choose the wrong order."], "caution": "Some of these results are doubtful; see the notes after them.", "structure": {"cell": {"a": 10.429, "c": 9.902}, "sites": [["La", "18f", 0.0572, 0.2635, 0.6571], ["Zr", "3a", 0, 0, 0], ["O", "18f", 0.0432, 0.2278, 0.4023], ["O", "18f", 0.0408, 0.1953, 0.8943]], "relaxed_in": "r²SCAN", "starting_structure": "a calculated one from the Alexandria database"}, "values": {"has_imaginary_modes": true, "most_imaginary_frequency_cm-1": -84, "most_imaginary_at": "Γ", "highest_frequency_cm-1": 610, "optical_frequencies_at_gamma_cm-1": [-84, -84, 91, 100, 100, 102, 105, 105, 113, 122, 122, 136, 152, 152, 154, 162, 182, 182, 208, 208, 220, 220, 226, 237, 252, 252, 254, 254, 256, 272, 273, 273, 276, 276, 294, 300, 301, 301, 319, 333, 335, 348, 348, 355, 380, 380, 402, 402, 434, 469, 469, 480, 480, 609], "frequencies_at_zone_boundary_cm-1": {"q = (1/2, 0, 1/2)": [-75, -59, -9, 73, 75, 78, 90, 92, 100, 103, 109, 112, 119, 127, 128, 132, 153, 162, 168, 177, 185, 211, 216, 221, 226, 226, 240, 242, 242, 250, 255, 257, 262, 267, 273, 274, 283, 286, 288, 303, 314, 322, 324, 332, 340, 341, 370, 381, 395, 398, 408, 413, 465, 476, 482, 484, 609], "q = (0, 1/2, 1) ≡ (1/2, 1/2, 0)": [-61, -52, 27, 74, 80, 83, 84, 93, 108, 108, 115, 119, 120, 129, 129, 131, 143, 150, 170, 173, 186, 211, 217, 218, 220, 229, 230, 236, 236, 247, 255, 257, 259, 262, 273, 278, 283, 286, 293, 299, 313, 321, 334, 335, 347, 348, 358, 369, 399, 403, 412, 422, 465, 468, 485, 487, 604], "q = (0, 0, 3/2) ≡ (0, 1, 1/2)": [-40, -40, 80, 84, 84, 86, 96, 96, 97, 97, 107, 115, 115, 122, 134, 134, 138, 141, 175, 175, 187, 204, 204, 212, 223, 223, 237, 238, 238, 238, 238, 250, 265, 272, 272, 276, 276, 279, 302, 302, 308, 326, 342, 342, 353, 359, 373, 373, 401, 401, 410, 437, 462, 462, 481, 481, 600]}, "dispersion_cm-1": {"(ζ, 0, 0)": {"ζ = 0": [-84, -84, 0, 0, 0, 91, 100, 100, 102, 105, 105, 113, 122, 122, 136, 152, 152, 154, 162, 182, 182, 208, 208, 220, 220, 226, 237, 252, 252, 254, 254, 256, 272, 273, 273, 276, 276, 294, 300, 301, 301, 319, 333, 335, 348, 348, 355, 380, 380, 402, 402, 434, 469, 469, 480, 480, 609], "ζ = 3/4*": [-53, -44, 27, 71, 76, 84, 90, 96, 100, 108, 112, 117, 121, 123, 129, 138, 141, 146, 173, 177, 183, 209, 213, 219, 224, 228, 233, 237, 241, 247, 249, 253, 260, 264, 271, 278, 281, 285, 294, 301, 308, 327, 333, 344, 348, 350, 357, 370, 390, 404, 412, 423, 464, 469, 479, 489, 605], "ζ = 3/2": [-61, -52, 27, 74, 80, 83, 84, 93, 108, 108, 115, 119, 120, 129, 129, 131, 143, 150, 170, 173, 186, 211, 217, 218, 220, 229, 230, 236, 236, 247, 255, 257, 259, 262, 273, 278, 283, 286, 293, 299, 313, 321, 334, 335, 347, 348, 358, 369, 399, 403, 412, 422, 465, 468, 485, 487, 604]}, "(ζ, ζ, 0)": {"ζ = 0": [-84, -84, 0, 0, 0, 91, 100, 100, 102, 105, 105, 113, 122, 122, 136, 152, 152, 154, 162, 182, 182, 208, 208, 220, 220, 226, 237, 252, 252, 254, 254, 256, 272, 273, 273, 276, 276, 294, 300, 301, 301, 319, 333, 335, 348, 348, 355, 380, 380, 402, 402, 434, 469, 469, 480, 480, 609], "ζ = 1/3*": [-73, -36, 18, 65, 71, 86, 90, 94, 102, 106, 109, 115, 121, 126, 131, 137, 143, 148, 170, 178, 185, 212, 214, 219, 224, 228, 237, 238, 240, 252, 255, 257, 260, 262, 269, 279, 281, 287, 295, 307, 314, 323, 328, 335, 339, 346, 354, 374, 391, 404, 411, 429, 462, 473, 482, 487, 606], "ζ = 1/2": [-61, -52, 27, 74, 80, 83, 84, 93, 108, 108, 115, 119, 120, 129, 129, 131, 143, 150, 170, 173, 186, 211, 217, 218, 220, 229, 230, 236, 236, 247, 255, 257, 259, 262, 273, 278, 283, 286, 293, 299, 313, 321, 334, 335, 347, 348, 358, 369, 399, 403, 412, 422, 465, 468, 485, 487, 604]}, "(0, 0, ζ)": {"ζ = 0": [-84, -84, 0, 0, 0, 91, 100, 100, 102, 105, 105, 113, 122, 122, 136, 152, 152, 154, 162, 182, 182, 208, 208, 220, 220, 226, 237, 252, 252, 254, 254, 256, 272, 273, 273, 276, 276, 294, 300, 301, 301, 319, 333, 335, 348, 348, 355, 380, 380, 402, 402, 434, 469, 469, 480, 480, 609], "ζ = 3/4*": [-63, -63, 42, 66, 66, 85, 85, 97, 105, 105, 111, 114, 125, 125, 133, 141, 141, 146, 173, 183, 183, 214, 214, 221, 229, 229, 231, 232, 232, 251, 251, 254, 259, 268, 268, 281, 281, 281, 299, 299, 312, 326, 332, 332, 353, 359, 366, 366, 390, 397, 409, 409, 466, 466, 485, 485, 608], "ζ = 3/2": [-40, -40, 80, 84, 84, 86, 96, 96, 97, 97, 107, 115, 115, 122, 134, 134, 138, 141, 175, 175, 187, 204, 204, 212, 223, 223, 237, 238, 238, 238, 238, 250, 265, 272, 272, 276, 276, 279, 302, 302, 308, 326, 342, 342, 353, 359, 373, 373, 401, 401, 410, 437, 462, 462, 481, 481, 600]}}, "density_of_states": {"bin_width_cm-1": 40, "percent_of_modes": [1, 4, 13, 10, 5, 13, 14, 9, 9, 4, 5, 4, 3, 0, 0, 2], "percent_imaginary": 3.7}, "mean_frequency_cm-1": null, "zero_point_energy_meV_per_atom": null, "vibrational_entropy_J_per_K_mol_atoms": null, "isochoric_heat_capacity_J_per_K_mol_atoms": null}, "ground_state": {"method": "r²SCAN", "program": "our DFT code", "energy_above_hull_meV_per_atom": 92, "magnetic_order": "ferromagnetic"}, "notes_on_the_results": {"notes": ["The imaginary modes weren't calculated again with more k-points, although too few can make one where the bands are steep.", "There are imaginary modes at 4 of the 4 wavevectors that were calculated. The lowest calculated mode is 84i cm⁻¹ at Γ. It has 74% of its kinetic energy on La and 26% on O. O moves furthest. So in r²SCAN the crystal would distort at 0 K, but that functional can invent such a mode in a magnetic metal. In our test it gave a stable ferromagnet (hcp Co) a mode of about 250i cm⁻¹ in two codes, where PBEsol has a real one at 266 cm⁻¹.", "The sums over the modes don't count as values, since they need every mode to be real. With every imaginary mode, which is 3.7% of all, taken as a real one of the same size, the sums over the zone give a mean frequency of 246 cm⁻¹, a zero-point energy of 45.7 meV per atom, and at 298 K an entropy of 26.8 and a heat capacity of 21.8 J/(K·mol of atoms). The lowest gap in the spectrum runs from 187 to 204 cm⁻¹.", "It's calculated as a metal, without LO–TO splitting, so if the real crystal has a gap, the top of each band of modes may be too low.", "The forces are those of its calculated ferromagnetic order at 0 K.", "The remaining notes are on the crystal's structure and ground state.", "The ground state's Fermi level lies about 0.2 eV below a gap of about 4.4 eV, with 2 holes between them for every 19 atoms."]}, "run_times": {"this_property": ["Our DFT code, r²SCAN single point, 92 runs (spin-polarised): from 12 s (19 atoms, 144 k-points) to 5.5 min (38 atoms, 72 k-points) on 16 vCPUs (AMD EPYC), summing to 2.5 h.", "phonopy, phonon spectrum and thermal properties from given force constants (19 atoms): 2 s on 4 vCPUs (AMD EPYC).", "phonopy, phonon density of states from given force constants (19 atoms): 1 s on 4 vCPUs (AMD EPYC).", "phonopy, phonon dispersion from given force constants (19 atoms): 1 s on 4 vCPUs (AMD EPYC).", "Together these used 40 vCPU-hours."]}}